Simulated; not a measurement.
{"formula": "Ag2ScInO4", "space_group": "P-3m1", "property": "point defect", "of": {"defect": "interstitial H"}, "method": {"name": "HSE06 supercell at one k-point, with the atoms held where r²SCAN left them after a search in PBEsol, and corrected for its size", "program": "VASP 6.6.1, with our DFT code for the band gap and the permittivities, and pydefect 0.10.1 for the correction", "known_error": "Hydrogen's levels were 0.09 eV from measured ones on average in eight semiconductors."}, "notes": ["Charges from +1 to −1 were calculated, in a supercell of 72 atoms whose images lie 9.7 Å apart. There, at one mean-value k-point, away from Γ, VASP relaxed 14 defect structures with PBEsol, and then, with r²SCAN, the best at each charge that the defect held. A relaxation stops, often at its first step in the second functional, once it is predicted to gain under 4 meV more in the first or 8 meV in the second, and that gain is counted. One that runs out of steps may have up to 50 meV left. The size correction (after Kumagai and Oba) uses a static permittivity of 7.9 to 11.8 by axis.", "Only its likeliest places were calculated, so a lower one may have been missed. Only the nearest neighbours are listed, so longer bonds may be left out.", "A shallow level's depth isn't the hybrid's own, since the model takes its mass and permittivity from the study in r²SCAN.", "The remaining notes are on the crystal's structure and ground state.", "r²SCAN puts Cu's and Ag's filled d levels too high, so such a compound's gap is typically 0.8 to 1.5 eV too narrow, and can close."], "caution": "Some of these results are doubtful; see the notes after them.", "structure": {"cell": {"a": 3.243, "c": 12.524}, "sites": [["Ag", "2d", "1/3", "2/3", 0.246], ["Sc", "1a", 0, 0, 0], ["In", "1b", 0, 0, 0.5], ["O", "2d", "1/3", "2/3", 0.0805], ["O", "2d", "1/3", "2/3", 0.4126]], "relaxed_in": "r²SCAN", "starting_structure": "a calculated one from the Open Quantum Materials Database"}, "values": {"host_band_gap_eV": 2.18, "stable_charges": [1, 0], "transition_levels": [{"charges": "+1/0", "above_valence_band_eV": 2.13, "below_conduction_band_eV": 0.05, "kind": "shallow donor"}]}, "ground_state": {"method": "r²SCAN", "program": "our DFT code", "energy_above_hull_meV_per_atom": 3, "magnetic_order": "none"}, "notes_on_the_results": {"notes": ["VASP then ran HSE06 on four of the defect's structures and on the perfect cell, with the atoms held. Those are the states that were stable in r²SCAN or might become so, and the hybrid hasn't tested any other charge. The valence-band top is the perfect cell's highest level, moved by r²SCAN's step from its k-point to the true top, and the gap of 2.2 eV is HSE06's by our DFT code.", "As the Fermi level rises through the gap, the defect's charge goes from +1 to 0. (+1/0) is shallow: no deeper state of its electron was found, and a hydrogen-like model with a calculated band mass of 0.4 free-electron masses binds it by roughly 0.052 eV. No negative state was found to be stable in the gap (though the crossing (+1/−1) lies only 0.26 eV inside the conduction band).", "Counting from the valence-band top, the study from r²SCAN's energies, in the same gap, has (+1/0) shallow, about 0.052 eV from the conduction-band bottom by a hydrogen-like model.", "At a charge of +1, it has 1 O at 0.98 Å.", "These further numbers aren't settled. Another state at a charge of 0 isn't counted, since some of the charge is in a band. If it is counted, then by HSE06's own states, at +1, 0 and −1, (+1/0) lies 0.32 eV inside the conduction band. The energy of so spread an electron depends on the cell. At its one k-point, the perfect crystal's lowest empty level lies 0.58 eV above the conduction-band bottom, and the electron gains up to 0.13 eV by exchange with itself."]}, "run_times": {"this_property": ["Our DFT code, r²SCAN single point (8 atoms, 98 k-points): 7 s on 4 vCPUs (Intel Xeon).", "Our DFT code, HSE06 single point with band energies (8 atoms, 225 k-points, bands at 2 k-points): 63 s on 16 vCPUs (AMD EPYC).", "Our DFT code, r²SCAN single point with band energies (8 atoms, 225 k-points, bands at 4 k-points): 7 s on 4 vCPUs (Intel Xeon).", "Our DFT code, r²SCAN DFPT Γ-point phonons, permittivity and Born charges with their ground state (8 atoms, 225 k-points, further k-points of its own for the field's response): 25 s on 16 vCPUs (AMD EPYC).", "pydefect, finite-size charge corrections, 16 runs: 2 s each on 4 vCPUs, summing to 32 s.", "Its runs, timed or not, include those on the perfect crystal, and the semilocal search for the defect's structures."]}}